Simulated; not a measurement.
{"material": "amorphous Zn₄₄In₃₅Si₂₁ oxide", "family": "amorphous oxide semiconductors", "design": {"base": "Zn", "second": "Si", "second_percent": 21, "third": "In", "third_percent": 35, "fourth": null, "fourth_percent": 0}, "nominal_atomic_percent": {"In": 14.68, "O": 58.07, "Si": 8.81, "Zn": 18.45}, "method": "One cell of this glass, which learned potentials quenched from the melt and DFT then relaxed. One cell's values scatter about the glass's. Springs kept the hot anions from pairing. So fast a quench leaves more disorder than a real glass has, and the composition may really crystallise or unmix. VASP then calculated the cells in r²SCAN+rVV10 at one k-point, without spin. A cell counts as relaxed if no force is over 0.15 eV/Å. A learned potential proposes how the ions follow a strain or a field, and directions in which it slides are pinned. That can leave one cell's modulus a fifth too high. The moduli are Voigt's averages, an upper bound. Neighbours are counted within 1.32 times the cation's usual distance to its three nearest anions, and their means are over the cations. The mean bond length averages each kind of bond's median. The formation energy is from the elements' crystals and molecules, whose runs had their own cutoff and k-meshes, with no correction. The electrons' responses are plain r²SCAN's. The spectrum is of independent electrons on a finer mesh, with the empty bands raised by HSE06's shift. Tauc's line is fitted where α is 30,000 to 200,000 per cm, and no gap is given where it ends well below the cells' lowest transitions. The index is at 633 nm, from ε∞ in a finite field, with that spectrum's dispersion.", "check_against_measurements": {"summary": "Against measurements on dense films and bulk glasses of oxides and oxynitrides, this method's mean error, and its root-mean-square error in a change, were: density 1% low and 5% (45 cases); Young's modulus 18% low and 21% (29 cases); index 1% high and 3% (34 cases); dielectric constant κ 3% low and 37% (76 cases); Tauc gap 13% low and 23% (31 cases, and 1 with no value). Over amorphous materials of all sorts, they were 1% high and 2% for 50 bond lengths, and 1% high and 13% for 53 coordination numbers. No formation energy or thermal conductivity was compared.", "properties": {"density": {"bar": "met", "least_change_taken_as_resolved": "12%"}, "Young's modulus": {"bar": "missed, with an error in a change of 21% (23% among films), against a bar of 11% and 64% for predicting no change", "least_change_taken_as_resolved": "26%"}, "refractive index": {"bar": "missed, with an error in a change of 4.1% among films, against a bar of 3.5% and 19% for predicting no change", "least_change_taken_as_resolved": "7%"}, "dielectric constant κ": {"bar": "missed, with an error in a change of 37% (45% among films), against a bar of 15% and 90% for predicting no change", "least_change_taken_as_resolved": "57%"}, "mean bond length": {"bar": "missed, with an error in a change of 2.7% among films, against a bar of 2% and 22% for predicting no change", "least_change_taken_as_resolved": "4%"}, "mean coordination number": {"bar": "missed, with an error in a change of 13% (15% among films), against a bar of 10% and 69% for predicting no change", "least_change_taken_as_resolved": "17%"}}}, "atoms_in_the_cell": {"In": 14, "O": 57, "Si": 9, "Zn": 18}, "density_g_per_cm3": 5.189, "youngs_modulus_gpa": 82.275, "mean_coordination": 4.61, "mean_bond_length_angstrom": 1.979, "formation_energy_ev_per_atom": -2.004, "bulk_modulus_gpa": 92.624, "shear_modulus_gpa": 30.428, "failures": [], "structure_from_the_learned_potential": {"cubic_cell_side_angstrom": 10.857, "positions_angstrom": {"In": [[0.707, 2.327, 4.74], [3.685, 2.282, 4.805], [7.454, 2.439, 0.7], [4.375, 0.755, 10.42], [7.689, 6.518, 5.926], [2.363, 6.357, 9.544], [5.275, 7.798, 3.598], [9.714, 10.613, 7.123], [10.313, 3.671, 9.811], [8.822, 3.113, 6.201], [0.065, 6.059, 0.942], [6.01, 4.399, 3.844], [0.427, 8.906, 1.349], [8.862, 9.459, 10.405]], "O": [[8.655, 9.446, 5.841], [4.998, 1.855, 6.393], [9.501, 7.782, 0.975], [8.184, 6.297, 7.98], [6.523, 6.218, 2.924], [2.511, 10.508, 10.601], [7.496, 3.502, 2.669], [7.713, 0.671, 1.839], [6.623, 9.453, 3.205], [0.889, 6.736, 2.934], [1.098, 8.415, 4.955], [9.554, 8.441, 8.795], [10.084, 5.884, 9.748], [6.459, 1.318, 9.964], [6.131, 7.689, 5.49], [3.895, 5.227, 10.363], [4.655, 7.83, 1.56], [0.88, 4.229, 0.454], [5.73, 4.327, 8.719], [3.655, 0.051, 7.741], [3.294, 7.029, 4.132], [1.684, 4.867, 8.238], [3.807, 2.621, 9.347], [7.519, 2.307, 7.616], [4.708, 9.397, 9.997], [4.518, 4.295, 5.325], [5.084, 10.264, 5.477], [2.157, 3.485, 3.692], [10.806, 6.71, 7.375], [9.827, 3.695, 4.129], [2.214, 9.019, 2.613], [8.295, 3.684, 10.127], [2.612, 7.764, 8.1], [7.147, 9.344, 0.61], [5.09, 10.84, 1.455], [1.11, 5.255, 5.566], [7.255, 4.415, 5.701], [2.337, 0.627, 4.809], [1.488, 7.447, 0.2], [9.233, 6.878, 4.669], [9.972, 1.446, 5.851], [9.38, 5.287, 2.155], [10.211, 4.148, 7.375], [5.414, 3.35, 0.476], [8.639, 0.24, 8.896], [5.053, 2.445, 3.131], [9.545, 2.664, 1.516], [6.304, 10.826, 7.74], [0.609, 1.429, 2.763], [10.387, 9.836, 3.063], [10.436, 10.56, 0.361], [6.728, 6.415, 0.052], [4.222, 4.691, 2.332], [3.195, 2.264, 1.159], [0.611, 2.094, 9.179], [2.041, 2.504, 6.463], [0.802, 10.121, 7.507]], "Si": [[6.594, 10.323, 1.836], [4.342, 3.14, 1.842], [1.917, 7.764, 3.701], [7.232, 1.027, 8.556], [9.097, 3.755, 2.634], [4.989, 0.271, 6.803], [4.681, 3.888, 9.866], [9.618, 6.863, 8.543], [0.575, 5.177, 7.076]], "Zn": [[10.592, 5.674, 4.184], [7.336, 5.228, 9.477], [7.966, 6.706, 1.689], [1.348, 10.609, 3.504], [3.179, 9.37, 8.873], [6.84, 9.575, 5.282], [9.747, 0.683, 2.119], [2.166, 2.897, 8.315], [1.449, 2.929, 1.802], [2.905, 5.114, 4.535], [2.017, 0.515, 6.73], [3.62, 9.344, 1.034], [5.861, 8.106, 10.648], [5.748, 3.588, 6.902], [9.805, 8.688, 4.463], [1.267, 8.311, 6.869], [0.941, 0.59, 10.174], [5.046, 5.972, 1.157]]}}, "structure_relaxed_by_dft": {"cubic_cell_side_angstrom": 10.811, "positions_angstrom": {"In": [[0.695, 2.337, 4.708], [3.664, 2.26, 4.784], [7.415, 2.431, 0.674], [4.299, 0.768, 10.414], [7.634, 6.494, 5.914], [2.342, 6.313, 9.51], [5.241, 7.791, 3.621], [9.65, 10.562, 7.127], [10.291, 3.616, 9.783], [8.786, 3.083, 6.178], [0.082, 6.045, 0.945], [6.004, 4.38, 3.837], [0.47, 8.919, 1.284], [8.796, 9.395, 10.378]], "O": [[8.612, 9.412, 5.824], [4.983, 1.846, 6.363], [9.491, 7.751, 0.964], [8.157, 6.285, 7.953], [6.503, 6.216, 2.947], [2.471, 10.401, 10.548], [7.468, 3.494, 2.629], [7.692, 0.679, 1.82], [6.601, 9.442, 3.253], [0.892, 6.714, 2.943], [1.078, 8.434, 4.965], [9.539, 8.422, 8.748], [10.093, 5.857, 9.695], [6.386, 1.32, 9.92], [6.068, 7.666, 5.524], [3.895, 5.232, 10.326], [4.633, 7.799, 1.586], [0.92, 4.226, 0.428], [5.721, 4.324, 8.677], [3.622, 0.081, 7.751], [3.274, 7.022, 4.154], [1.707, 4.853, 8.171], [3.799, 2.623, 9.304], [7.483, 2.283, 7.576], [4.756, 9.391, 9.945], [4.495, 4.275, 5.299], [4.993, 10.195, 5.466], [2.163, 3.445, 3.639], [10.773, 6.688, 7.313], [9.772, 3.648, 4.113], [2.204, 9.0, 2.622], [8.27, 3.658, 10.06], [2.607, 7.719, 8.06], [7.127, 9.258, 0.688], [5.063, 10.792, 1.475], [1.101, 5.207, 5.502], [7.231, 4.393, 5.68], [2.327, 0.598, 4.82], [1.52, 7.427, 0.21], [9.16, 6.858, 4.639], [9.949, 1.414, 5.847], [9.367, 5.274, 2.167], [10.165, 4.133, 7.335], [5.399, 3.369, 0.484], [8.575, 0.228, 8.892], [5.052, 2.427, 3.129], [9.531, 2.67, 1.465], [6.278, 10.757, 7.687], [0.601, 1.421, 2.754], [10.331, 9.785, 2.999], [10.39, 10.522, 0.277], [6.717, 6.384, 0.071], [4.185, 4.674, 2.341], [3.212, 2.219, 1.139], [0.618, 2.063, 9.105], [2.032, 2.524, 6.411], [0.793, 10.147, 7.669]], "Si": [[6.567, 10.286, 1.866], [4.329, 3.123, 1.846], [1.899, 7.758, 3.715], [7.176, 1.016, 8.526], [9.07, 3.733, 2.608], [4.942, 0.267, 6.786], [4.672, 3.888, 9.825], [9.602, 6.837, 8.496], [0.583, 5.148, 7.02]], "Zn": [[10.52, 5.659, 4.156], [7.327, 5.217, 9.439], [7.945, 6.719, 1.715], [1.307, 10.56, 3.525], [3.239, 9.29, 8.835], [6.786, 9.554, 5.319], [9.725, 0.685, 2.048], [2.171, 2.888, 8.272], [1.442, 2.875, 1.742], [2.893, 5.094, 4.456], [1.983, 0.542, 6.729], [3.582, 9.289, 1.045], [5.833, 8.061, 10.626], [5.699, 3.598, 6.869], [9.706, 8.667, 4.393], [1.258, 8.312, 6.871], [0.878, 0.33, 9.752], [5.029, 5.948, 1.173]]}}, "run_times": ["melt and quench on the learned potential PET-MAD-S 1.6 (with VASP's single points, to correct its pressure), 6 runs (98 to 102 atoms): 3,031 to 19,544 s each on 16 vCPUs (AMD EPYC).", "r²SCAN+rVV10 relaxation in VASP, 6 runs (98 to 102 atoms): 812 to 3,543 s each on 16 vCPUs (AMD EPYC, Intel Xeon).", "r²SCAN response to a field in VASP, 4 runs (98 to 102 atoms): 2,586 to 3,495 s each on 16 vCPUs (AMD EPYC).", "r²SCAN+rVV10 force constants in VASP, 4 runs (98 to 102 atoms): 1,489 to 2,885 s each on 16 vCPUs (AMD EPYC, Intel Xeon).", "r²SCAN+rVV10 elastic constants in VASP, 6 runs (98 to 102 atoms): 1,768 to 6,536 s each on 16 vCPUs (AMD EPYC, Intel Xeon).", "HSE06 levels in VASP, 4 runs (98 to 102 atoms): 262 to 455 s each on 16 vCPUs (AMD EPYC).", "r²SCAN optical spectrum in VASP, 4 runs (98 to 102 atoms): 1,489 to 3,052 s each on 16 vCPUs (AMD EPYC, Intel Xeon)."]}